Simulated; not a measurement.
{"formula": "RbCdCl3", "space_group": "Pnma", "property": "point defect", "of": {"defect": "Ba on Rb's site"}, "method": {"name": "r²SCAN+rVV10 supercell at one k-point, searched from several starting structures in PBEsol, corrected for its size, and set against HSE06's band edges", "program": "VASP 6.6.1, with our DFT code for the band edges and the permittivity, and pydefect 0.10.1 for the correction"}, "notes": ["Charges from +1 to −1 were calculated, in a supercell of 60 atoms whose images lie 9.7 Å apart. There, at one mean-value k-point, away from Γ, VASP relaxed eleven defect structures with PBEsol, and then, with r²SCAN+rVV10, the best at each charge that the defect held. A relaxation stops, often at its first step in the second functional, once it is predicted to gain under 4 meV more in the first or 8 meV in the second, and that gain is counted. One that runs out of steps may have up to 50 meV left. The size correction (after Kumagai and Oba) uses a static permittivity of 5.5 to 7.6 by axis.", "The remaining notes are on the crystal's structure and ground state.", "The gap of a halide in r²SCAN+rVV10 is typically 25 to 35% too narrow, by our tests."], "caution": "Some of these results are doubtful; see the notes after them.", "structure": {"cell": {"a": 8.882, "b": 4.017, "c": 14.893}, "sites": [["Rb", "4c", 0.0745, 0.25, 0.1736], ["Cd", "4c", 0.334, 0.25, 0.9434], ["Cl", "4c", 0.2125, 0.25, 0.7909], ["Cl", "4c", 0.331, 0.25, 0.5043], ["Cl", "4c", 0.4737, 0.25, 0.1012]], "relaxed_in": "r²SCAN+rVV10", "starting_structure": "a measured one from the Crystallography Open Database"}, "values": {"host_band_gap_eV": 5.12, "stable_charges": [1, 0], "further_charges_may_be_stable": true, "transition_levels": [{"charges": "+1/0", "above_valence_band_eV": 4.14, "below_conduction_band_eV": 0.98, "kind": "electron localised at the defect"}], "formation_energy_with_fermi_level_at_valence_band_top_eV": {"+1": -3.13, "0": 1.0, "-1": 6.36}, "formation_energy_with_fermi_level_in_mid_gap_eV": -0.57, "growth_for_these_energies": {"favours_the_defect": "most", "chemical_potentials_from_elements_at_0_K_eV": {"Ba": -4.8, "Rb": -2.72}, "in_equilibrium_with": ["elemental Cd", "solid CdCl₂ from the Materials Project", "solid BaCl₂ from the Materials Project"]}, "unpaired_electrons": {"+1": 0, "0": 1}, "capture_of_a_carrier": {"charge_before": 0, "captures": "hole", "zero_phonon_line_eV": 4.14, "relaxation_energy_eV": 1.4, "mean_phonon_energy_meV": 21, "huang_rhys_factor": 67.5, "classical_barrier_to_nonradiative_capture_eV": 1.34, "emission_peak_if_radiative_eV": 2.74, "emission_width_at_300_K_eV": 0.65}}, "ground_state": {"method": "r²SCAN+rVV10", "program": "our DFT code", "energy_above_hull_meV_per_atom": 0, "magnetic_order": "none"}, "notes_on_the_results": {"notes": ["Aligned by the mean electrostatic potential, HSE06's valence-band top lies 0.54 eV below r²SCAN+rVV10's, and its conduction-band bottom 0.26 eV above r²SCAN+rVV10's, whose gap is 4.31 eV with the supercell's settings. Unless it is said below, a deep level stays put while those edges move, so its depth changes by that edge's shift.", "At the level (+1/0) the electron is localised on a single Cd (one with 6 Cl neighbours). Its energy is taken from the orbital that it fills, in the distorted cell with that orbital empty, since r²SCAN would spread it out, and moves with the conduction-band bottom from r²SCAN to HSE06. It isn't known whether the defect can turn negative, since no starting structure put a second electron into the first one's distortion.", "At a charge of +1, it has 9 Cl at 3.16 to 3.69 Å, where Rb had 9 Cl at 3.26 to 3.71 Å. At a charge of 0 the defect has the localised electron. 53% of its orbital is on one Cd, with 37% in all on five Cl nearby. The Cd's 6 bonds to Cl, of 2.55 to 2.71 Å, lengthen by between 0.20 and 0.34 Å.", "At a charge of −1 it or the atoms near it can rearrange, but the best such structure that was found misses being stable by 0.24 eV where it comes nearest: it has 8 Cl at 2.99 to 3.29 Å, where Rb had 9 Cl at 3.26 to 3.71 Å (of which 1 Cl is now 3.73 Å away), and one Cl atom has moved 1.1 Å off its site.", "At a charge of 0 the defect can capture a hole from the valence-band top, which frees 4.14 eV. The atoms then move, by 5.8 amu^½ Å in mass-weighted distance, and give 1.40 eV to phonons, so the emission peaks at 2.74 eV. Of that relaxation, 0.30 eV is the correction for the cell's size, mostly for the ions' polarisation beyond it. The motion and its forces are only those within the cell. By the forces that set off that motion, the phonons' mean energy is 21 meV, and so the Huang–Rhys factor is 67. That makes the band 0.40 eV wide at half its height in the cold, and 0.65 eV at 300 K. The two states' parabolas cross 1.3 eV up, which is the classical barrier to capture without light. Any error in HSE06's gap passes into these energies. Stiff modes rule the phonons' mean energy, so the Huang–Rhys factor is a lower bound. The hole is taken from its band's edge, though by this method it first traps itself in this crystal, by 0.77 eV, which would lower the zero-phonon line by as much. In our tests in GaN, this method's emission peaks were 0.15 to 0.9 eV too low.", "At a charge of −1 the extra electrons spread widely from each of the search's usual starting structures that settled in PBEsol, whose conduction band lies too low. So four distorted starting structures were relaxed again at a k-point where that band lies 0.57 eV higher. The lowest structure that kept those electrons localised was relaxed in r²SCAN+rVV10 at the usual k-point, and kept them there too.", "By this method an electron also traps itself in the perfect crystal, by 0.42 eV, so no more than the rest of its depth binds it to the defect.", "Cl₂ is taken as no richer than at 1000 K and 1 bar, and all else is at 0 K. With the Fermi level less than 3.13 eV above the valence-band top its energy is below zero, so it would form until it had pushed the Fermi level back.", "Only the nearest neighbours are listed, so longer bonds may be left out. HSE06 often makes so wide a gap too narrow, by a few tenths of an eV or, in the widest, by over 2 eV, so levels may lie further from one edge or both than is given, and one just inside the true gap may be missed. The edges' error also passes into the formation energies of charged states, and of those with a shallow or localised carrier.", "The remaining notes are on the crystal's structure and ground state.", "Learned potentials relaxed some other structures of this formula and put them higher, and DFT didn't calculate them, so one may still be lower."], "on_the_method": {"known_error": "Twenty donors' levels were 0.15 eV from measured ones on average, but the seven deeper than 0.1 eV were 0.4 off and the worst 1.4; formation energies were 0.5 eV off for Schottky and Frenkel pairs, nearly all in halides, and a like calculation of neutral oxygen vacancies was 0.8 eV off."}}, "run_times": {"this_property": ["Our DFT code, r²SCAN single point, 2 runs (20 atoms): 18 s (20 k-points) and 30 s (84 k-points) on 4 vCPUs (AMD EPYC).", "Our DFT code, r²SCAN single point with band energies, 2 runs (20 atoms, 20 k-points): 10 s (bands at 22 k-points) and 18 s (bands at 61 k-points) on 16 vCPUs (AMD EPYC).", "Our DFT code, HSE06 single point with band energies (20 atoms, 18 k-points, bands at 2 k-points): 2.5 min on 16 vCPUs (AMD EPYC).", "Our DFT code, r²SCAN single point with band energies (20 atoms, 32 k-points, bands at 4 k-points): 23 s on 4 vCPUs (AMD EPYC).", "Our DFT code, r²SCAN DFPT Γ-point phonons, permittivity and Born charges with their ground state (20 atoms, 20 k-points, further k-points of its own for the field's response): 61 s on 16 vCPUs (AMD EPYC).", "pydefect, finite-size charge corrections, 19 runs: 2 to 3 s each on 4 vCPUs (AMD EPYC), summing to 48 s.", "Its runs, timed or not, include those on the perfect crystal, and any on an element, but not those behind its hull of competing phases."]}}